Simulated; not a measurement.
{"formula": "Mg2Zr2Pt3", "space_group": "R3m", "property": "electric field gradients and quadrupole couplings", "method": {"name": "r²SCAN", "program": "our DFT code", "known_error": "These runs use's own PAW data, which differ from the ground state's."}, "notes": ["The gradients are for atoms at rest. Vzz is the tensor's principal value of largest size. A coupling is the size of eQVzz/h, for the isotope's tabulated quadrupole moment Q (Stone, IAEA, INDC(NDS)-0833, 2021). A site's number counts its element's sites in the structure's order.", "Spin–orbit coupling is left out, which can move the gradients at and beside Pt. In our tests it moved some heavy elements' by next to nothing, and Bi's in Bi₂Se₃ by over half."], "values": {"sites": {"Mg1": {"Vzz_1e21_V_per_m2": 1.7, "asymmetry": 0.0, "isotope": "25Mg", "quadrupole_coupling_size_MHz": 8.17, "highest_NQR_line_MHz": 2.45}, "Mg2": {"Vzz_1e21_V_per_m2": -1.3, "asymmetry": 0.0, "isotope": "25Mg", "quadrupole_coupling_size_MHz": 6.27, "highest_NQR_line_MHz": 1.88}, "Zr1": {"Vzz_1e21_V_per_m2": 9.0, "asymmetry": 0.0, "isotope": "91Zr", "quadrupole_coupling_size_MHz": 38.3, "highest_NQR_line_MHz": 11.5}, "Zr2": {"Vzz_1e21_V_per_m2": -10.5, "asymmetry": 0.0, "isotope": "91Zr", "quadrupole_coupling_size_MHz": 44.6, "highest_NQR_line_MHz": 13.4}, "Pt1": {"Vzz_1e21_V_per_m2": -4.3, "asymmetry": 0.0, "Vzz_axis": "along c (along its bonds to Mg and Zr)"}, "Pt2": {"Vzz_1e21_V_per_m2": 1.04, "asymmetry": 0.0, "Vzz_axis": "along c (along its bonds to Mg and Zr)"}, "Pt3": {"Vzz_1e21_V_per_m2": 6.68, "asymmetry": 0.0, "Vzz_axis": "along c (along its bonds to Mg and Zr)"}}}, "structure": {"cell": {"a": 4.541, "c": 22.16}, "sites": [["Mg", "3a", 0, 0, 0], ["Mg", "3a", 0, 0, 0.4957], ["Zr", "3a", 0, 0, 0.2445], ["Zr", "3a", 0, 0, 0.7502], ["Pt", "3a", 0, 0, 0.3718], ["Pt", "3a", 0, 0, 0.6233], ["Pt", "3a", 0, 0, 0.8726]], "relaxed_in": "r²SCAN", "starting_structure": "a calculated one from the Open Quantum Materials Database"}, "ground_state": {"method": "r²SCAN", "program": "our DFT code", "energy_above_hull_meV_per_atom": 42, "magnetic_order": "none"}, "repeats": [{"of": "a calculation of field gradients", "report": ["Electric field gradients at Pt, by VASP in r²SCAN, for the crystal at rest. Vzz is the tensor's principal value of largest size, in 10²¹ V/m², and η its asymmetry. Every atom is held where it was in our DFT code's calculation of the field gradients.", "Pt1: Vzz = −4.95 along c (along its bonds to Mg and Zr) and η = 0.", "Pt2: Vzz = +1.52 along c (along its bonds to Mg and Zr) and η = 0.", "Pt3: Vzz = +6.82 along c (along its bonds to Mg and Zr) and η = 0.", "Of these sites Pt3 counts, since its gradient is the largest.", "Vzz at other sites: Mg1 +1.78, Mg2 −1.36, Zr1 +8.93, Zr2 −10.4.", "Spin–orbit coupling is left out, which can move the gradients at and beside Pt.", "The number of sites follows from the structure, which the repeat holds, so it isn't checked.", "In our repeats of about 150 crystals, VASP's gradients of over 10²¹ V/m² at Os to Hg differed in size from those of our DFT code by a median 19%, and were the larger four times in five."]}], "notes_on_the_results": {"notes": ["By Löwdin's projections in our DFT code, Pt1's d orbitals hold 9.07 electrons, and dxy + dx²−y² − (dxz + dyz)/2 − dz² is +0.01, with z along the axis of Vzz; Pt2's d orbitals hold 9.05 electrons, and dxy + dx²−y² − (dxz + dyz)/2 − dz² is −0.01, with z along the axis of Vzz; Pt3's d orbitals hold 9.08 electrons, and dxy + dx²−y² − (dxz + dyz)/2 − dz² is +0.02, with z along the axis of Vzz. These counts move charge from anions to cations, so they compare only between sites with like neighbours, and to about 0.03 electron. A positive imbalance makes Vzz more positive, but uneven p orbitals, which aren't counted, often outweigh it.", "The gradient at Pt1, Pt2 and Pt3 is what is left of large parts that cancel.", "At Mg1, Mg2, Zr1 and Zr2, a coarser mesh of k-points may change the gradient by up to a quarter, or by 0.04 × 10²¹ V/m² where it is small.", "We haven't compared a gradient at Pt1, Pt2 and Pt3 with measurement, so the known error doesn't cover it.", "The remaining notes are on the crystal's structure and ground state.", "Spin–orbit coupling takes the ground state's density of states at the Fermi level from 0.12 to 0.19 per eV per atom."]}, "run_times": {"this_property": ["Our DFT code, r²SCAN single point with electric field gradients (7 atoms, 2,916 k-points): 2.5 min on 4 vCPUs (Intel Xeon).", "Our DFT code, r²SCAN single point with electric field gradients on a coarser k-mesh as a check (7 atoms, 1,372 k-points): 85 s on 4 vCPUs (Intel Xeon).", "Our DFT code, r²SCAN single point (7 atoms, 864 k-points): 34 s on 4 vCPUs (AMD EPYC).", "Together these used 18 vCPU-minutes."]}}